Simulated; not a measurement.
{"formula": "Rh2MnIn", "space_group": "Fm-3m", "property": "magnetic moments under pressure", "method": {"name": "r²SCAN, from cells of slightly less and more volume with the shape and atoms relaxed, at 0 K", "program": "dft", "known_error": "In our tests of r²SCAN on three strongly magnetic metals, the net moment's fall with pressure was within 12% of the measured one in two of them, but three times too small in YFe₂, and in 29 crystals whose d ln m/d ln V was 1 or more, another meta-GGA found no magnetic order in half, and typically differed by a factor of two in the rest."}, "notes": ["The remaining notes are on the crystal's structure and ground state.", "r²SCAN can give a metal moments that are too large, or that the real one lacks, and can choose the wrong order."], "caution": "The crystal's structure or ground state is in some doubt; see the notes after the results.", "values": {"log_moment_slope_with_log_volume": 0.36, "hydrostatic_bulk_modulus_GPa": 174}, "structure": {"cell": {"a": 6.252}, "sites": [["Rh", "8c", 0.25, 0.25, 0.25], ["Mn", "4a", 0, 0, 0], ["In", "4b", 0.5, 0.5, 0.5]], "relaxed_in": "r²SCAN", "starting_structure": "a calculated one from the Open Quantum Materials Database"}, "ground_state": {"method": "r²SCAN", "program": "dft", "energy_above_hull_meV_per_atom": 0, "magnetic_order": "antiferromagnetic"}, "notes_on_the_results": {"notes": ["With 2% less and more volume (steps of 0.02 in ln V), and the shape and atoms relaxed, in the same magnetic order, the pressure changes by +3.65 and −3.30 GPa, which is a bulk modulus of 174 GPa.", "The integral of the spin density's size, which is 1.23 μB per atom, changes by −0.73% when squeezed and by +0.72% when stretched, so d ln m/d ln V is 0.36.", "The remaining notes are on the crystal's structure and ground state.", "In its magnetic order, a distortion shifts atoms by up to 0.02 Å, which is averaged out in the structure that is given."]}, "run_times": {"this_property": ["r²SCAN relaxation in a fixed cell, 5 runs (16 atoms, 432 k-points, spin-polarised): from 33 s to 91 s (both of those: 3 steps) on 16 vCPUs (Intel Xeon), summing to 4.3 min."]}}